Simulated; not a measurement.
{"title": "Infrared bands before and after a step. Next cycle's ligand exchange, on α-cristobalite SiO₂(101) with 4.9 single silanols per nm²: first BCl₃ binds at O–H and loses Cl as HCl; then H₂O replaces the grafted group's Cl with OH, releasing HCl (twice); and in this step HfCl₄ binds at the grafted group's O–H and loses Cl as HCl", "sort": "next cycle's ligand exchange", "process": "Steps of this sort occur in a precursor's half-cycle of atomic layer deposition. These molecules and this surface are one of many combinations that were calculated for comparison, and need not be a working process.", "equation": "B–O–H* + HfCl₄ → B–O–HfCl₃* + HCl", "notation": "A star marks what is bound to the surface. The atoms before a grafted atom count the surface's hydrogens that its ligands have taken, and it may be bonded to more.", "surface": "α-cristobalite SiO₂(101) with 4.9 single silanols per nm², carrying the product of O–H* + BCl₃ → O–BCl₂* + HCl, and then of O–BCl₂* + H₂O → O–BCl(OH)* + HCl, and then of O–BCl(OH)* + H₂O → O–B(OH)₂* + HCl. Its B atom is bonded to one O of the face's own", "molecules": ["BCl₃, boron trichloride", "H₂O, water", "HfCl₄, hafnium tetrachloride", "HCl, hydrogen chloride"], "series": [{"series": "on α-cristobalite SiO₂(101) with 4.9 single silanols per nm²: first BCl₃ binds at O–H and loses Cl as HCl; then H₂O replaces the grafted group's Cl with OH, releasing HCl (twice); and in this step MCl₄ binds at the grafted group's O–H and loses Cl as HCl", "what_changes": "the central atom M", "here": "Hf"}, {"series": "on α-cristobalite SiO₂(101) with 4.9 single silanols per nm²: first BCl₃ binds at O–H and loses Cl as HCl; then H₂O replaces the grafted group's Cl with OH, releasing HCl (twice); and in this step HfL₄ binds at the grafted group's O–H and loses L as HL", "what_changes": "the ligand L", "here": "Cl"}, {"series": "on α-cristobalite SiO₂(101) with 4.9 single silanols per nm², at a grafted M–OH: HfCl₄ binds at O–H and loses Cl as HCl", "what_changes": "the hydroxide or amide that is grafted beneath", "here": "B(OH)₂"}], "method": {"structures": "The slab was cut from the bulk crystal, with two sheets of tetrahedra. Its lowest layers are held at the bulk's places, and their cut bonds are capped with H. Its top was annealed with the learned potential PET-MAD-S 1.6, and r²SCAN+rVV10 then chose among several forms. The cell has r²SCAN+rVV10's own lattice constants. A learned potential (or in a few steps a rule) proposed the step's product, and r²SCAN+rVV10 in our DFT code relaxed it and the surface before the step. Lower forms may exist. The periodic cell is 12.86 by 12.86 Å at 99°, with about 10 Å of vacuum along z. For this record each method relaxed all but the 40 held atoms again, in that same cell, by our quasi-Newton optimiser on VASP's forces, to 0.015 eV/Å unless a doubt says otherwise.", "dft": "Plane-wave PAW DFT in VASP 6.6.1, with a cutoff of 520 eV, the Γ point alone, Gaussian smearing of 0.01 eV, a dipole correction, and no spin unless a note says so. A value is r²SCAN+rVV10's unless it names another method.", "vibrations": "Each method's force constants are from central differences of its forces, at ±0.03 Å, or ±0.015 Å for an H on C, N, O, F or another H. Only the atoms whose positions are listed move: the added and the reacting groups, some other groups whose bond to H the step stretches, shortens or turns, and some of the atoms that hold them. The others are held in place, and atoms that a translation of the slab relates share their constants.", "bands": "A band gathers nearby modes with one assignment, and gives their summed intensity and their mean wavenumber, weighted by the intensities of r²SCAN+rVV10's modes. Another method's modes, and those with every moving H replaced by D, are matched by overlap, and left out where that is poor. Modes under 300 cm⁻¹ aren't given, nor the slab's own, nor most that are dark because like groups move out of phase. A band's coupling is the kinetic energy that the held neighbours would have as free masses, as a share of its own. It's stated from 4%, where the band is less sure, and the band is left out from 8%, or from 30% for a ligand's own motion. Some that are given still lie among the slab's own phonons, and would mix with them.", "assignments": "Our code makes the assignments, by each bond's share of the potential energy and the bends' kinetic energies. Shares are rough for bends, and for bonds in a ring or a bridge, so a name with a share under half is unsure too. “On” lists a group's bonded neighbours, and a dash says nothing of a bond's order. Symmetric and antisymmetric compare a bridge's bonds to like atoms, and otherwise the like bonds of the atom that is named first. A skeletal bend changes the directions of the named atom's bonds to heavy atoms. Its share is scaled down above 1100 cm⁻¹, where such motion is mostly recoil. A group is called hydrogen-bonded if its H points towards a C, N, O or F within 2.2 Å, and weakly so within 2.6 Å. Those limits are 2.3 and 2.9 Å for a heavier chalcogen or halogen, and 1.8 and 2.05 Å for a hydride. A force constant is the Cartesian one between the bond's two atoms, along the bond, and not a valence one.", "intensities": "An intensity is the usual double-harmonic one, per mole of cells, for only the named directions of the field. The normal one is from the slope of the whole cell's dipole, so it includes the slab's screening, and is that for a field in the vacuum. That slope is found from the forces in fields of ±0.1 V/Å in PBEsol, and otherwise from the displacements. The in-plane one sums both directions, from PBEsol's Born charges by perturbation theory, with no dipole correction. These are rough on so few k-points, and what their sum misses zero by is taken off the slab's own heavy atoms. ", "anharmonicity": "“With anharmonicity” is an estimate for stretches of H, which takes each bond as a Morse oscillator whose exponent is from DFT's forces at ±0.06 Å, with one exponent for all of a carbon's H. It's rough for hydrogen-bonded groups."}, "known_errors": ["Against 27 measured bands of groups on oxides and nitrides, mostly as powders or films, r²SCAN+rVV10's wavenumbers (with anharmonicity for stretches of H, and otherwise harmonic) are a median 1.5% off, or 27 cm⁻¹, with 11 too high. 25 are within 6%, and the worst is 9% off. Of 24 differences of 20 cm⁻¹ or more between like bands, 19 have the right sign, and their median error is 60%. 2 more measured bands couldn't be matched with a calculated one. 1 hadn't finished, and couldn't turn the verdict. That missed our marks, which were a median of 2.5%, nine in ten within 6%, four signs in five, and differences to 50%.", "Intensities weren't checked on surfaces. In 21 measured bands of 8 small gases, r²SCAN+rVV10's are a median 18% off, and lie between 0.7 and 1.6 times the measured ones, which are themselves unsure by 10 to 20%.", "The former's intensities of over 10 km/mol changed by a median of under 1% (at most 87%).", "The former's intensities of over 10 km/mol changed by a median 3% (at most 25%).", "Wavenumbers are unscaled, and are for this one structure at rest, with its periodic images moving in phase. Overtones, Fermi resonances, line widths, temperature, other conformers and sites, and coupling to groups that are held are all left out."], "before_the_step": {"moving_atoms": "BSi₆H₇O₈", "modes_given": "25 of 66", "bands": [{"assignment": "O–H stretch of OH on B", "at": "O114", "modes": 1, "harmonic_per_cm": {"r²SCAN+rVV10": 3808, "rev-vdW-DF2": 3684, "PBEsol": 3707}, "with_anharmonicity_per_cm": 3624, "harmonic_with_D_per_cm": 2772, "bond_Å": {"r²SCAN+rVV10": 0.962, "rev-vdW-DF2": 0.973, "PBEsol": 0.973}, "force_constant_eV_per_Å2": 49.1}, {"assignment": "O–H stretch of OH on Si", "at": "O97", "modes": 1, "harmonic_per_cm": {"r²SCAN+rVV10": 3769, "rev-vdW-DF2": 3630, "PBEsol": 3655}, "with_anharmonicity_per_cm": 3579, "harmonic_with_D_per_cm": 2745, "bond_Å": {"r²SCAN+rVV10": 0.965, "rev-vdW-DF2": 0.976, "PBEsol": 0.976}, "force_constant_eV_per_Å2": 48.8}, {"assignment": "O–H stretch of weakly hydrogen-bonded OH on Si", "at": "O105 O106", "modes": 2, "harmonic_per_cm": {"r²SCAN+rVV10": 3749, "rev-vdW-DF2": 3606, "PBEsol": 3568}, "range_per_cm": [3742, 3759], "with_anharmonicity_per_cm": 3555, "harmonic_with_D_per_cm": 2731, "bond_Å": {"r²SCAN+rVV10": 0.965, "rev-vdW-DF2": 0.977, "PBEsol": 0.98}, "force_constant_eV_per_Å2": 48.5, "hydrogen_bond": "2.45 Å from H to O"}, {"assignment": "O–H stretch of weakly hydrogen-bonded OH on B", "at": "O111", "modes": 1, "harmonic_per_cm": {"r²SCAN+rVV10": 3730, "rev-vdW-DF2": 3599, "PBEsol": 3593}, "with_anharmonicity_per_cm": 3540, "harmonic_with_D_per_cm": 2715, "bond_Å": {"r²SCAN+rVV10": 0.967, "rev-vdW-DF2": 0.978, "PBEsol": 0.98}, "force_constant_eV_per_Å2": 47.1, "hydrogen_bond": "2.39 Å from H to O"}, {"assignment": "O–H stretch of hydrogen-bonded OH on Si", "at": "O103 O104", "modes": 2, "harmonic_per_cm": {"r²SCAN+rVV10": 3577, "rev-vdW-DF2": 3447, "PBEsol": 3360}, "range_per_cm": [3561, 3596], "with_anharmonicity_per_cm": 3352, "harmonic_with_D_per_cm": 2609, "bond_Å": {"r²SCAN+rVV10": 0.972, "rev-vdW-DF2": 0.983, "PBEsol": 0.989}, "force_constant_eV_per_Å2": 44.3, "hydrogen_bond": "1.84 Å from H to O"}, {"assignment": "B–O stretch of O on B and Si", "at": "O98", "share_percent": 56, "mixed_with": "symmetric B–O stretch of OH on B (20%)", "modes": 1, "harmonic_per_cm": {"r²SCAN+rVV10": 1428, "rev-vdW-DF2": 1398, "PBEsol": 1416}, "harmonic_with_D_per_cm": 1409, "bond_Å": {"r²SCAN+rVV10": 1.356, "rev-vdW-DF2": 1.364, "PBEsol": 1.358}, "force_constant_eV_per_Å2": 29.8}, {"assignment": "antisymmetric B–O stretch of OH on B", "at": "O111 O114", "modes": 1, "harmonic_per_cm": {"r²SCAN+rVV10": 1368, "rev-vdW-DF2": 1338, "PBEsol": 1349}, "harmonic_with_D_per_cm": 1354, "bond_Å": {"r²SCAN+rVV10": 1.371, "rev-vdW-DF2": 1.38, "PBEsol": 1.378}, "force_constant_eV_per_Å2": 28.7}, {"assignment": "bend of OH on B", "at": "O111 O114", "share_percent": 38, "mixed_with": "Si–O stretch of O on B and Si (30%); B–O stretch of O on B and Si (16%)", "modes": 1, "harmonic_per_cm": {"r²SCAN+rVV10": 1103, "rev-vdW-DF2": 1071, "PBEsol": 1071}}, {"assignment": "bend of OH on B", "at": "O111 O114", "share_percent": 60, "mixed_with": "B–O stretch of OH on B (23%)", "modes": 1, "harmonic_per_cm": {"r²SCAN+rVV10": 1049, "rev-vdW-DF2": 1022, "PBEsol": 1025}}, {"assignment": "bend of OH on Si", "at": "O104", "share_percent": 26, "mixed_with": "Si–O stretch of OH on Si (22%); bend of OH on B (18%)", "modes": 2, "harmonic_per_cm": {"r²SCAN+rVV10": 996, "rev-vdW-DF2": 975, "PBEsol": 986}, "range_per_cm": [992, 997]}, {"assignment": "Si–O stretch of OH on Si", "at": "O97 O103 O104 O105 O106", "share_percent": 51, "mixed_with": "bend of OH on Si (26%); motion of the slab's own bonds (20%)", "modes": 5, "harmonic_per_cm": {"r²SCAN+rVV10": 953, "rev-vdW-DF2": 931, "PBEsol": 945}, "range_per_cm": [928, 1008], "by_field_per_cm": {"normal": 949, "in_plane": 955}, "bond_Å": {"r²SCAN+rVV10": 1.62, "rev-vdW-DF2": 1.634, "PBEsol": 1.629}, "force_constant_eV_per_Å2": 27.8}, {"assignment": "bend of OH on Si", "at": "O97 O103", "share_percent": 41, "mixed_with": "Si–O stretch of OH on Si (39%); motion of the slab's own bonds (17%)", "modes": 1, "harmonic_per_cm": {"r²SCAN+rVV10": 951, "rev-vdW-DF2": 932, "PBEsol": 944}}, {"assignment": "Si–O stretch of OH on Si", "at": "O105 O106", "share_percent": 46, "mixed_with": "bend of OH on Si (37%); motion of the slab's own bonds (17%)", "modes": 2, "harmonic_per_cm": {"r²SCAN+rVV10": 907, "rev-vdW-DF2": 883, "PBEsol": 897}, "range_per_cm": [899, 907], "bond_Å": {"r²SCAN+rVV10": 1.626, "rev-vdW-DF2": 1.64, "PBEsol": 1.636}, "force_constant_eV_per_Å2": 27.1}, {"assignment": "bend of OH on Si", "at": "O97", "share_percent": 47, "mixed_with": "Si–O stretch of OH on Si (33%); motion of the slab's own bonds (15%)", "modes": 1, "harmonic_per_cm": {"r²SCAN+rVV10": 884, "rev-vdW-DF2": 866, "PBEsol": 867}}, {"assignment": "symmetric B–O stretch of OH on B", "at": "O111 O114", "share_percent": 29, "mixed_with": "Si–O stretch of O on B and Si (25%); motion of the slab's own bonds (19%)", "coupling_percent": 7, "modes": 1, "harmonic_per_cm": {"r²SCAN+rVV10": 754, "rev-vdW-DF2": 733}, "harmonic_with_D_per_cm": 708, "normal_intensity_km_per_mol": {"r²SCAN+rVV10": 1.5, "rev-vdW-DF2": 0.0}, "bond_Å": {"r²SCAN+rVV10": 1.371, "rev-vdW-DF2": 1.38, "PBEsol": 1.378}, "force_constant_eV_per_Å2": 28.6}, {"assignment": "torsion of OH on Si", "at": "O103", "share_percent": 43, "mixed_with": "torsion of OH on B (42%)", "modes": 1, "harmonic_per_cm": {"r²SCAN+rVV10": 559, "rev-vdW-DF2": 544, "PBEsol": 573}, "normal_intensity_km_per_mol": {"r²SCAN+rVV10": 0.0, "rev-vdW-DF2": 0.1, "PBEsol": 0.0}}, {"assignment": "torsion of OH on B", "at": "O114", "share_percent": 77, "modes": 1, "harmonic_per_cm": {"r²SCAN+rVV10": 501, "rev-vdW-DF2": 491, "PBEsol": 489}}], "strongest_left_out_for_their_coupling": ["skeletal bend at B on three O", "torsion of OH on Si"], "agreement": "rev-vdW-DF2's wavenumbers lie a mean 2.7% below r²SCAN+rVV10's, and it agrees on the order of 34 of 34 pairs of bands 20 to 200 cm⁻¹ apart. PBEsol's wavenumbers lie a mean 2.1% below r²SCAN+rVV10's, and it agrees on the order of 29 of 29 pairs of bands 20 to 200 cm⁻¹ apart."}, "after_the_step": {"moving_atoms": "HfBSi₆H₆O₈Cl₃", "modes_given": "25 of 75", "bands": [{"assignment": "O–H stretch of OH on Si", "at": "O97 O106", "share_percent": 73, "mixed_with": "O–H stretch of OH on B and Hf (17%)", "modes": 2, "harmonic_per_cm": {"r²SCAN+rVV10": 3772, "rev-vdW-DF2": 3630, "PBEsol": 3629}, "range_per_cm": [3764, 3784], "with_anharmonicity_per_cm": 3583, "harmonic_with_D_per_cm": 2748, "bond_Å": {"r²SCAN+rVV10": 0.964, "rev-vdW-DF2": 0.976, "PBEsol": 0.977}, "force_constant_eV_per_Å2": 49.0}, {"assignment": "O–H stretch of weakly hydrogen-bonded OH on Si", "at": "O105", "share_percent": 48, "mixed_with": "O–H stretch of OH on Si (45%)", "modes": 1, "harmonic_per_cm": {"r²SCAN+rVV10": 3771, "rev-vdW-DF2": 3628}, "with_anharmonicity_per_cm": 3580, "harmonic_with_D_per_cm": 2747, "bond_Å": {"r²SCAN+rVV10": 0.964, "rev-vdW-DF2": 0.976, "PBEsol": 0.98}, "force_constant_eV_per_Å2": 48.9, "hydrogen_bond": "2.48 Å from H to O"}, {"assignment": "O–H stretch of OH on B and Hf", "at": "O111", "share_percent": 58, "mixed_with": "O–H stretch of weakly hydrogen-bonded OH on Si (33%)", "modes": 1, "harmonic_per_cm": {"r²SCAN+rVV10": 3767, "rev-vdW-DF2": 3636, "PBEsol": 3663}, "with_anharmonicity_per_cm": 3577, "harmonic_with_D_per_cm": 2744, "bond_Å": {"r²SCAN+rVV10": 0.964, "rev-vdW-DF2": 0.975, "PBEsol": 0.975}, "force_constant_eV_per_Å2": 48.3}, {"assignment": "O–H stretch of weakly hydrogen-bonded OH on Hf and Si", "at": "O103", "modes": 1, "harmonic_per_cm": {"r²SCAN+rVV10": 3598, "rev-vdW-DF2": 3458, "PBEsol": 3392}, "with_anharmonicity_per_cm": 3395, "harmonic_with_D_per_cm": 2619, "bond_Å": {"r²SCAN+rVV10": 0.974, "rev-vdW-DF2": 0.985, "PBEsol": 0.99}, "force_constant_eV_per_Å2": 43.9, "hydrogen_bond": "2.35 Å from H to Cl"}, {"assignment": "O–H stretch of hydrogen-bonded OH on Si", "at": "O104", "modes": 1, "harmonic_per_cm": {"r²SCAN+rVV10": 3373, "rev-vdW-DF2": 3212, "PBEsol": 3097}, "with_anharmonicity_per_cm": 3116, "harmonic_with_D_per_cm": 2463, "bond_Å": {"r²SCAN+rVV10": 0.983, "rev-vdW-DF2": 0.996, "PBEsol": 1.005}, "force_constant_eV_per_Å2": 39.8, "hydrogen_bond": "1.77 Å from H to O"}, {"assignment": "B–O stretch of O on B and Si", "at": "O98", "share_percent": 50, "mixed_with": "B–O stretch of O on B and Hf (32%)", "modes": 1, "harmonic_per_cm": {"r²SCAN+rVV10": 1466, "rev-vdW-DF2": 1428, "PBEsol": 1447}, "harmonic_with_D_per_cm": 1462, "bond_Å": {"r²SCAN+rVV10": 1.348, "rev-vdW-DF2": 1.356, "PBEsol": 1.351}, "force_constant_eV_per_Å2": 30.7}, {"assignment": "B–O stretch of O on B and Hf", "at": "O114", "share_percent": 44, "mixed_with": "B–O stretch of OH on B and Hf (26%); B–O stretch of O on B and Si (18%)", "modes": 1, "harmonic_per_cm": {"r²SCAN+rVV10": 1247, "rev-vdW-DF2": 1222, "PBEsol": 1237}, "harmonic_with_D_per_cm": 1243, "bond_Å": {"r²SCAN+rVV10": 1.344, "rev-vdW-DF2": 1.354, "PBEsol": 1.353}, "force_constant_eV_per_Å2": 31.7}, {"assignment": "Si–O stretch of O on B and Si", "at": "O98", "share_percent": 35, "mixed_with": "B–O stretch of OH on B and Hf (35%)", "modes": 1, "harmonic_per_cm": {"r²SCAN+rVV10": 1066, "rev-vdW-DF2": 1037, "PBEsol": 1048}, "harmonic_with_D_per_cm": 1056, "normal_intensity_km_per_mol": {"r²SCAN+rVV10": 0.1, "rev-vdW-DF2": 0.0, "PBEsol": 1.3}, "bond_Å": {"r²SCAN+rVV10": 1.619, "rev-vdW-DF2": 1.631, "PBEsol": 1.627}, "force_constant_eV_per_Å2": 25.4}, {"assignment": "bend of OH on Si", "at": "O104", "share_percent": 78, "modes": 1, "harmonic_per_cm": {"r²SCAN+rVV10": 1057, "rev-vdW-DF2": 1051, "PBEsol": 1073}, "harmonic_with_D_per_cm": 784}, {"assignment": "bend of OH on Hf and Si", "at": "O103", "modes": 1, "harmonic_per_cm": {"r²SCAN+rVV10": 1030, "rev-vdW-DF2": 997, "PBEsol": 978}, "harmonic_with_D_per_cm": 795}, {"assignment": "bend of OH on B and Hf", "at": "O111", "share_percent": 58, "modes": 1, "harmonic_per_cm": {"r²SCAN+rVV10": 986, "rev-vdW-DF2": 963, "PBEsol": 950}}, {"assignment": "Si–O stretch of OH on Si", "at": "O97 O104 O105 O106", "share_percent": 69, "mixed_with": "motion of the slab's own bonds (19%)", "modes": 4, "harmonic_per_cm": {"r²SCAN+rVV10": 961, "rev-vdW-DF2": 935, "PBEsol": 947}, "range_per_cm": [943, 971], "harmonic_with_D_per_cm": 949, "bond_Å": {"r²SCAN+rVV10": 1.621, "rev-vdW-DF2": 1.635, "PBEsol": 1.631}, "force_constant_eV_per_Å2": 27.6}, {"assignment": "bend of OH on Si", "at": "O97 O105 O106", "share_percent": 45, "mixed_with": "Si–O stretch of OH on Si (24%); motion of the slab's own bonds (16%)", "modes": 3, "harmonic_per_cm": {"r²SCAN+rVV10": 881, "rev-vdW-DF2": 864, "PBEsol": 873}, "range_per_cm": [860, 895], "by_field_per_cm": {"normal": 892, "in_plane": 876}}, {"assignment": "Si–O stretch of OH on Hf and Si", "at": "O103", "share_percent": 59, "mixed_with": "motion of the slab's own bonds (16%)", "modes": 1, "harmonic_per_cm": {"r²SCAN+rVV10": 879, "rev-vdW-DF2": 861, "PBEsol": 865}, "bond_Å": {"r²SCAN+rVV10": 1.657, "rev-vdW-DF2": 1.669, "PBEsol": 1.663}, "force_constant_eV_per_Å2": 21.1}, {"assignment": "B–O stretch of OH on B and Hf", "at": "O111", "share_percent": 24, "mixed_with": "Si–O stretch of O on B and Si (21%)", "modes": 1, "harmonic_per_cm": {"r²SCAN+rVV10": 789, "rev-vdW-DF2": 770, "PBEsol": 766}, "normal_intensity_km_per_mol": {"r²SCAN+rVV10": 0.7, "rev-vdW-DF2": 4.4, "PBEsol": 6.6}, "bond_Å": {"r²SCAN+rVV10": 1.412, "rev-vdW-DF2": 1.419, "PBEsol": 1.414}, "force_constant_eV_per_Å2": 21.0}, {"assignment": "torsion of OH on Si", "at": "O104", "share_percent": 68, "modes": 1, "harmonic_per_cm": {"r²SCAN+rVV10": 759, "rev-vdW-DF2": 756, "PBEsol": 823}}, {"assignment": "Hf–O stretch of O on B and Hf", "at": "O114", "share_percent": 51, "coupling_percent": 6, "modes": 1, "harmonic_per_cm": {"r²SCAN+rVV10": 622, "rev-vdW-DF2": 605, "PBEsol": 608}, "bond_Å": {"r²SCAN+rVV10": 2.057, "rev-vdW-DF2": 2.068, "PBEsol": 2.064}, "force_constant_eV_per_Å2": 10.6}, {"assignment": "bend of OH on B and Hf", "at": "O111", "share_percent": 63, "mixed_with": "bend of OH on Hf and Si (20%)", "modes": 1, "harmonic_per_cm": {"r²SCAN+rVV10": 513, "rev-vdW-DF2": 504, "PBEsol": 520}, "harmonic_with_D_per_cm": 399}, {"assignment": "Hf–Cl stretch of Cl on Hf", "at": "Cl121", "coupling_percent": 20, "modes": 1, "harmonic_per_cm": {"r²SCAN+rVV10": 325, "rev-vdW-DF2": 317, "PBEsol": 318}, "harmonic_with_D_per_cm": 324, "normal_intensity_km_per_mol": {"r²SCAN+rVV10": 0.1, "rev-vdW-DF2": 0.3, "PBEsol": 1.6}, "bond_Å": {"r²SCAN+rVV10": 2.402, "rev-vdW-DF2": 2.408, "PBEsol": 2.399}, "force_constant_eV_per_Å2": 9.7}], "strongest_left_out_for_their_coupling": ["torsion of OH on Si", "Hf–Cl stretch of Cl on Hf", "skeletal bend at B on three O", "bend of OH on Hf and Si", "Hf–O stretch of OH on Hf and Si"], "agreement": "rev-vdW-DF2's wavenumbers lie a mean 2.6% below r²SCAN+rVV10's, and it agrees on the order of 35 of 35 pairs of bands 20 to 200 cm⁻¹ apart. PBEsol's wavenumbers lie a mean 1.8% below r²SCAN+rVV10's, and it agrees on the order of 33 of 34 pairs of bands 20 to 200 cm⁻¹ apart."}, "difference_spectrum": {"about": "r²SCAN+rVV10's harmonic spectrum of the moving groups alone, after the step less before, for a field along the normal, with Gaussian lines 20 cm⁻¹ wide at half height. These are its largest peaks above 1150 cm⁻¹ that come from the bands given, each as the km/mol of one line of the same height. A band that only shifts makes a loss beside a gain, though one of the two can be too low or too weak to be listed. Gases aren't included. Nor are any groups that were held, whose intensities can change by as much or more, as an adsorbate screens or turns them.", "peaks": [{"per_cm": 3808, "mostly": "O–H stretch of OH on B"}, {"per_cm": 3768, "mostly": "O–H stretch of OH on B and Hf"}, {"per_cm": 3730, "mostly": "O–H stretch of weakly hydrogen-bonded OH on B"}, {"per_cm": 3614, "mostly": "O–H stretch of weakly hydrogen-bonded OH on Hf and Si"}, {"per_cm": 3593, "mostly": "O–H stretch of hydrogen-bonded OH on Si"}, {"per_cm": 3561, "mostly": "O–H stretch of hydrogen-bonded OH on Si"}, {"per_cm": 3373, "mostly": "O–H stretch of hydrogen-bonded OH on Si"}, {"per_cm": 1466, "mostly": "B–O stretch of O on B and Si"}, {"per_cm": 1428, "mostly": "B–O stretch of O on B and Si"}, {"per_cm": 1368, "mostly": "antisymmetric B–O stretch of OH on B"}, {"per_cm": 1247, "mostly": "B–O stretch of O on B and Hf"}], "held_groups": "By PBEsol's forces in fields of ±0.1 V/Å, and with each bond as a local mode, the held bonds' stretches' summed normal intensity goes from 28 to 29 km/mol for 2 O–H."}, "run_times": ["r²SCAN+rVV10 relaxation in VASP, after a rough warm-up in PBEsol, 2 runs (116 to 119 atoms): 1,184 to 3,697 s each on 32 vCPUs (AMD EPYC).", "r²SCAN+rVV10 force constants and dipole derivatives by finite differences in VASP, after a rough warm-up in PBEsol, 24 runs (116 to 119 atoms): 1,038 to 6,180 s each on 32 vCPUs (AMD EPYC, Intel Xeon).", "rev-vdW-DF2 relaxation in VASP, after a rough warm-up in PBEsol, 2 runs (116 to 119 atoms): 1,981 to 2,390 s each on 16 vCPUs (AMD EPYC).", "rev-vdW-DF2 force constants and dipole derivatives by finite differences in VASP, after a rough warm-up in PBEsol, 21 runs (116 to 119 atoms): 870 to 13,841 s each on 16 vCPUs (AMD EPYC, Intel Xeon).", "PBEsol relaxation in VASP, after a rough warm-up in PBEsol, 2 runs (116 to 119 atoms): 1,016 to 1,589 s each on 16 vCPUs (AMD EPYC).", "PBEsol force constants and dipole derivatives by finite differences in VASP, after a rough warm-up in PBEsol, 21 runs (116 to 119 atoms): 284 to 4,270 s each on 16 vCPUs (AMD EPYC, Intel Xeon).", "PBEsol Born charges by perturbation theory in VASP, after a rough warm-up in PBEsol, 2 runs (116 to 119 atoms): 2,400 to 8,873 s each on 16 vCPUs (AMD EPYC).", "PBEsol forces in two fields along the normal in VASP, after a rough warm-up in PBEsol, 2 runs (116 to 119 atoms): 315 to 335 s each on 16 vCPUs (AMD EPYC)."]}